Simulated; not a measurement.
{"formula": "Mg2CoCr3S8", "space_group": "R-3m", "property": "Bader charges", "method": {"name": "r²SCAN, with Bader's analysis of the density", "program": "our DFT code", "known_error": "In our tests on over 100 crystals, our DFT code's and VASP's mean charges of an element differed by 0.01 e in the median, and by about 0.3 e at most, in perchlorates, where our DFT code's match a calculation with all the electrons."}, "notes": ["Sites are numbered by element in the order of the structure's list, and are given only where an element's atoms differ by 0.05 e or more.", "A Bader charge is not an oxidation state: in a salt it's usually smaller, and in an alloy it also counts how the atoms share the space.", "Our own script averages the atoms' charges, and gives any maximum of the density on a bond between two like atoms of a non-metal or metalloid to those atoms.", "The remaining notes are on the crystal's structure and ground state.", "r²SCAN can choose the wrong magnetic order, or give one to a crystal that really has none."], "caution": "The crystal's structure or ground state is in some doubt; see the notes after the results.", "values": {"mean_charges_e": {"Mg": 1.67, "Co": 0.89, "Cr": 1.43, "S": -1.07}, "charges_of_unlike_sites_e": {"S1": -1.14, "S2": -1.04}, "mean_basin_volumes_Å3": {"Mg": 6.4, "Co": 9.6, "Cr": 9.8, "S": 25.6}}, "structure": {"cell": {"a": 7.137, "c": 17.413}, "sites": [["Mg", "6c", 0, 0, 0.3748], ["Co", "3a", 0, 0, 0], ["Cr", "9d", 0.5, 0, 0.5], ["S", "6c", 0, 0, 0.2374], ["S", "18h", 0.146, 0.854, 0.0841]], "relaxed_in": "r²SCAN", "starting_structure": "a calculated one from the Materials Project"}, "ground_state": {"method": "r²SCAN", "program": "our DFT code", "energy_above_hull_meV_per_atom": 37, "magnetic_order": "antiferromagnetic"}, "notes_on_the_results": {"notes": ["The remaining notes are on the crystal's structure and ground state.", "Without a U, the gap in r²SCAN of a compound with moments on an open d shell can be several times too narrow."]}, "run_times": {"this_property": ["Our DFT code, r²SCAN single point with Bader charges (28 atoms, 98 k-points, spin-polarised): 33 s on 16 vCPUs (AMD EPYC)."]}}